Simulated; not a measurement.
{"formula": "VSiF6", "space_group": "R-3", "property": "Raman spectrum", "method": {"name": "harmonic modes at Γ, from force constants by displacements in r²SCAN+U, and Raman tensors by perturbation theory in PBEsol, with Placzek's formula for a powder's areas at 532 nm and 300 K, off resonance", "program": "The DFT code, with our own scripts for the modes, their symmetries and their areas", "known_error": "In our tests on 11 magnets with a gap, ten of them with a U, half of 62 measured Raman lines were met within 1.2%, and nine in ten within 3.8%."}, "notes": ["Strongest means of largest area. Widths aren't calculated, and a narrow line may stand taller.", "At third order the DFT code takes a magnet only in a GGA without a U, whose gap is usually far too narrow, and the response may then be several times too large. So the lines' areas, the permittivity and any longitudinal frequency are unsettled, and nothing that rests on them counts as a value.", "Only a few kinds of bond are examined in naming a mode's motion, so it may also stretch others.", "Scattering by magnons is left out.", "The remaining notes are on the crystal's structure and ground state.", "In our tests on five chlorides and bromides, the gap in r²SCAN with a U was up to 1.5 eV too narrow. We have tested no fluoride, whose gap may be several eV too narrow.", "r²SCAN+U can choose the wrong magnetic order, or give one to a crystal that really has none."], "caution": "Some of these results are doubtful; see the notes after them.", "values": {"lines_allowed_by_symmetry": 6, "strongest_line_cm-1": null, "strongest_line_percent_of_area": null, "strongest_line_efficiency_1e-9_per_cm_per_sr": null, "total_efficiency_1e-9_per_cm_per_sr": null, "lines": [{"frequency_cm-1": 133, "symmetry": "Eg", "area_percent_of_strongest": null, "kinetic_energy_and_motion": "F 100%; turns SiF₆ groups"}, {"frequency_cm-1": 198, "symmetry": "Ag", "area_percent_of_strongest": null, "kinetic_energy_and_motion": "F 100%; turns SiF₆ groups"}, {"frequency_cm-1": 391, "symmetry": "Ag", "area_percent_of_strongest": null, "kinetic_energy_and_motion": "F 100%; bends SiF₆ groups"}, {"frequency_cm-1": 408, "symmetry": "Eg", "area_percent_of_strongest": null, "kinetic_energy_and_motion": "F 100%; bends SiF₆ groups"}, {"frequency_cm-1": 515, "symmetry": "Eg", "area_percent_of_strongest": null, "kinetic_energy_and_motion": "F 100%; stretches Si–F antisymmetrically"}, {"frequency_cm-1": 704, "symmetry": "Ag", "area_percent_of_strongest": null, "kinetic_energy_and_motion": "F 100%; stretches Si–F symmetrically"}], "optical_modes_by_where_symmetry_allows_them": {"Raman": "3Ag + 3Eg", "infrared": "4Au + 4Eu"}, "mean_electronic_permittivity_in_PBEsol": null}, "structure": {"cell": {"a": 4.933, "c": 13.118}, "sites": [["V", "3a", 0, 0, 0], ["Si", "3b", 0, 0, 0.5], ["F", "18f", 0.027, 0.2925, 0.5744]], "relaxed_in": "r²SCAN+U (U = 1 eV on V)", "starting_structure": "a calculated one from the Alexandria database"}, "ground_state": {"method": "r²SCAN+U", "program": "dft", "energy_above_hull_meV_per_atom": 0, "magnetic_order": "ferromagnetic", "kind_of_order_is_decided_in_this_method": false}, "notes_on_the_results": {"notes": ["By the unsettled areas, the line of largest area, at 704 cm⁻¹ and of symmetry Ag, has an efficiency of 31.6 × 10⁻⁹ per cm and steradian, and 51% of the area of all the lines. Together, they have 61.6 × 10⁻⁹ per cm and steradian.", "The line at 515 cm⁻¹ is 65% as strong as the strongest, so the calculation's error could make them change places.", "In the vibration at 704 cm⁻¹, with the largest move of an atom taken as 0.1 Å, the first-order changes of length include +0.10 Å for Si–F (1.69 Å long) and −0.09 Å for V–F (2.09 Å long).", "With a least direct gap of only 1.59 eV in PBEsol, the Raman strengths are rough, and in our test a gap of 1.2 eV gave ZnO the wrong strongest line. They grow fast as a gap narrows, so any error in the gap shows in them, and a laser of 2.33 eV that is near the real gap, or above it, gives other strengths, by resonance.", "A separate calculation of its harmonic spectrum, by frozen waves, found no imaginary mode at its own wavevectors.", "The remaining notes are on the crystal's structure and ground state.", "The magnetic order is undecided, since the lowest states are too close to rank with confidence.", "The gap depends on the order: in r²SCAN+U and on the same k-points, another state, with opposed spins and no net moment, has a gap that is 0.12 eV wider."]}, "run_times": {"this_property": ["r²SCAN+U finite-difference Γ-point phonons with their ground state (8 atoms, 100 k-points, spin-polarised): 18 s on 16 vCPUs (AMD EPYC).", "PBEsol single point, 3 runs (8 atoms, spin-polarised): from 11 s (100 k-points) to 25 s (432 k-points) on 4 vCPUs (Intel Xeon), summing to 49 s.", "PBEsol DFPT Raman tensors and χ⁽²⁾ with their ground state (8 atoms, 5×5×5 k-mesh, 6×6×6 k-mesh for the field's response in a reduced basis, spin-polarised): 3.3 min on 16 vCPUs (Intel Xeon).", "PBEsol single point with band energies, 3 runs (8 atoms, 432 k-points, spin-polarised): from 11 s (bands at 33 k-points) to 54 s (bands at 147 k-points) on 4 vCPUs (Intel Xeon), summing to 82 s.", "Together these used 67 vCPU-minutes."]}}